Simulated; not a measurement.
{"formula": "CaFe2In3", "space_group": "Cmcm", "property": "Bader charges", "method": {"name": "r²SCAN, with Bader's analysis of the density", "program": "our DFT code", "known_error": "In our tests on over 100 crystals, our DFT code's and VASP's mean charges of an element differed by 0.01 e in the median, and by about 0.3 e at most, in perchlorates, where our DFT code's match a calculation with all the electrons."}, "notes": ["Sites are numbered by element in the order of the structure's list, and are given only where an element's atoms differ by 0.05 e or more.", "A Bader charge is not an oxidation state: in a salt it's usually smaller, and in an alloy it also counts how the atoms share the space.", "Our own script averages the atoms' charges, and gives any maximum of the density on a bond between two like atoms of a non-metal or metalloid to those atoms.", "Electrons between the atoms, as in an electride, count as an atom's unless the density has a maximum there.", "The remaining notes are on the crystal's structure and ground state.", "r²SCAN puts the magnetic metals Cr, Fe and Co too low in energy beside many of their compounds, so one that has been made can seem unstable, most of all where that element is among its competing phases.", "r²SCAN can give a metal moments that are too large, or that the real one lacks, and can choose the wrong order."], "structure": {"cell": {"a": 10.445, "b": 9.142, "c": 5.466}, "sites": [["Ca", "4c", 0, 0.1389, 0.25], ["Fe", "8e", 0.2727, 0, 0], ["In", "4c", 0, 0.5344, 0.25], ["In", "8g", 0.1909, 0.7679, 0.25]], "relaxed_in": "r²SCAN", "starting_structure": "a guess, made by putting other elements into a known structure and scaling its cell"}, "values": {"mean_charges_e": {"Ca": 1.38, "Fe": -0.16, "In": -0.35}, "charges_of_unlike_sites_e": {"In1": -0.18, "In2": -0.44}, "mean_basin_volumes_Å3": {"Ca": 16.5, "Fe": 17.7, "In": 26.2}}, "ground_state": {"method": "r²SCAN", "program": "our DFT code", "energy_above_hull_meV_per_atom": 264, "magnetic_order": "antiferromagnetic"}, "run_times": {"this_property": ["Our DFT code, r²SCAN single point with Bader charges (24 atoms, 168 k-points, spin-polarised): 64 s on 16 vCPUs (AMD EPYC)."]}}